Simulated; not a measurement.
{"formula": "CrSBr", "space_group": "Pmmn", "property": "orbital make-up of the electronic states", "method": {"name": "r²SCAN+rVV10, with Löwdin's projections of the states", "program": "our DFT code", "known_error": "In our tests on 61 crystals, our DFT code and VASP agreed within 0.05 eV on a centre and 1 point on a share nine times in ten, but another choice of orbitals often changes a share by 10 to 60% of itself, and typically moves a centre by 0.1 eV, or by 0.3 for an early metal's d and 0.7 for a metal's p."}, "notes": ["Our DFT code projects the states on free atoms' orbitals, made orthogonal by Löwdin's method, and our own script averages over energy, so counts and shares are approximate.", "A shell's centre is the mean energy of the middle 80% of its filled states, over all its element's atoms, and its marks are the means around their 10% and 90% points. Its count includes its share of the bonds, so a formally empty shell has one too.", "Energies are from the valence-band top, and states are counted down to −17 eV. A shell may have gaps between its marks, so its centre is a mean and needn't be a level. Weight in a distant band can pull a mark far out, and the centre too.", "The shares of the highest filled and the lowest empty state are means over any states that are degenerate with them. Those within 0.3 eV can differ, since a flatter band nearby can outweigh that state.", "The rest of the states lies in shells that aren't named, such as most elements' outer s, or in no orbital, as between the atoms. Most metals' empty p shells aren't projected on, so their neighbours' counts and shares take in part of that weight.", "These states are calculated without spin–orbit coupling, which would split Br 4p.", "The remaining notes are on the crystal's structure and ground state.", "Without a U, the gap in r²SCAN+rVV10 of a compound with moments on an open d shell can be several times too narrow.", "r²SCAN+rVV10 can choose the wrong magnetic order, or give one to a crystal that really has none."], "caution": "The crystal's structure or ground state is in some doubt; see the notes after the results.", "values": {"filled_shells": {"Cr 3d": {"electrons_per_atom": 4.7, "centre_eV": -2.28, "lower_mark_eV": -5.3, "upper_mark_eV": -0.8}, "S 3p": {"electrons_per_atom": 4.6, "centre_eV": -3.18, "lower_mark_eV": -5.3, "upper_mark_eV": -1.0}, "Br 4p": {"electrons_per_atom": 5.4, "centre_eV": -2.66, "lower_mark_eV": -4.3, "upper_mark_eV": -1.0}}, "shares_within_0.3_eV_of_the_valence_band_top_percent": {"Br 4p": 44, "Cr 3d": 33, "S 3p": 21, "the rest": 1}, "shares_within_0.3_eV_of_the_conduction_band_bottom_percent": {"Cr 3d": 68, "S 3p": 13, "Br 4p": 6, "the rest": 13}, "shares_of_the_highest_filled_state_percent": {"Br 4p": 43, "Cr 3d": 40, "S 3p": 16, "the rest": 1}, "shares_of_the_lowest_empty_state_percent": {"Cr 3d": 72, "S 3p": 10, "Br 4p": 5, "the rest": 12}, "other_spins_edge_below_the_valence_band_top_eV": 0.43, "other_spins_edge_above_the_conduction_band_bottom_eV": 1.02, "top_and_bottom_have_opposite_spins": false}, "structure": {"origin_choice": 2, "cell": {"a": 3.527, "b": 4.744, "c": 7.961}, "sites": [["Cr", "2a", 0.25, 0.25, 0.1268], ["S", "2b", 0.25, 0.75, 0.0757], ["Br", "2b", 0.25, 0.75, 0.6498]], "relaxed_in": "r²SCAN+rVV10", "starting_structure": "a calculated one from the Materials Project"}, "ground_state": {"method": "r²SCAN+rVV10", "program": "our DFT code", "energy_above_hull_meV_per_atom": 0, "magnetic_order": "ferromagnetic", "kind_of_order_is_decided_in_this_method": false}, "notes_on_the_results": {"notes": ["The remaining notes are on the crystal's structure and ground state.", "The magnetic order is undecided, since the lowest states are too close to rank with confidence.", "The gap depends on the order: in r²SCAN+rVV10 and on the same k-points, another state, with opposed spins and no net moment, has a gap that is 0.17 eV wider."]}, "run_times": {"this_property": ["Our DFT code, r²SCAN+rVV10 single point with density of states (6 atoms, 192 k-points, 1,344-point k-mesh for the density of states, spin-polarised): 20 s on 16 vCPUs (AMD EPYC)."]}}